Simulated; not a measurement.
{"material": "monolayer HfSe₂ on Nb(100)", "family": "contacts to monolayer semiconductors", "design": {"channel": "HfSe2", "contact": "Nb", "face": "(100)"}, "system": "monolayer HfSe₂ on Nb(100)", "channel": "HfSe₂", "contact": "Nb", "contact_structure": "bcc", "contact_face": "(100)", "method": "One unstrained sheet on a slab of the contact, relaxed in r²SCAN+rVV10 by our DFT code, with 0.1 eV of Gaussian smearing, from a structure that the learned potential PET-MAD had chosen and relaxed. The free sheet's HSE06 band edges, with spin–orbit shifts from r²SCAN in VASP, are placed by the electrostatic potential at the sheet's innermost atoms. The values are the cells' weighted mean.", "check_against_measurements": {"summary": "Against published spectra of 18 monolayers on clean conductors (such as those of Bruix et al.), hole barriers were 0.20 eV off (root mean square, and 0.64 at worst), and the change from one channel to another 0.13 eV off, while three monolayer transistors' electron barriers (Xing et al. and Liu et al.) were 0.16 to 0.63 eV under the calculated ones. The change from one contact to another is much less sure: in those spectra it was 0.23 eV off, no better than predicting no change (0.20), and in devices, mostly of thicker flakes that were calculated as one sheet, it was 0.34 eV off against 0.42, a gain that rests on one laboratory's series, with only 5 of 14 large calculated changes measured at half their size or more. One more measured contact gave no result, as its relaxation didn't settle. A later comparison, with one spectrum each of MoSSe, WSSe, PtTe₂, phosphorene, arsenene and PbI₂ (such as that of Sakano et al.), was worse: their hole barriers were 0.38 eV off (0.73 for phosphorene), and a change of channel 0.41 eV, against 0.73 for predicting none. Beyond those, only the dichalcogenides of Mo and W, PtSe₂, InSe and GaSe were compared. The other properties, the metallic compounds and most of the other contacts weren't.", "properties": {"electron barrier": {"bar": "missed, with an error of 0.23 eV in a change of contact in spectra, against 0.20 for predicting no change, though it met the bar in devices and, over all the spectra, for a change of channel", "least_change_taken_as_resolved": "0.45 eV"}, "hole barrier": {"bar": "missed, with an error of 0.23 eV in a change of contact in spectra, against 0.20 for predicting no change, though it met the bar in devices and, over all the spectra, for a change of channel", "least_change_taken_as_resolved": "0.45 eV"}}, "failed": {"a barrier's change between two contacts, against spectra": "an error in a change of 0.23 eV, against a bar of 0.40 and 0.20 for predicting no change, though it beat that against devices"}}, "limits": "This is an ideal, clean and static contact to an undoped sheet, unlike a metal that is evaporated straight onto one. The free sheet's edges are moved rigidly, which leaves out the contact's screening of the gap and the mixing of their states. Barriers read from transistors can be far lower. Only pure Fe, Co and Ni have spin, and no charge density wave is looked for, though a contact's free top layer can relax into one. The sheet can shift one thin slab's work function by up to about 0.3 eV.", "caution": "Some of these results are doubtful; see the notes after them.", "definitions": "The electron barrier is the sheet's conduction edge less the Fermi level, and the hole barrier the Fermi level less its valence edge. The spacing is between the two facing planes of atoms. The work of separation parts the two without letting either relax.", "free_sheet": {"structure": "1T", "lattice_A": [3.754, 3.754], "ionisation_energy_eV": 5.908, "electron_affinity_eV": 4.772}, "values": {"electron_barrier_eV": 0.381, "hole_barrier_eV": 0.756, "work_function_of_slab_underside_eV": 3.668, "vacuum_level_change_on_adding_sheet_eV": 1.233, "rigid_work_of_separation_J_per_m2": 2.317, "spacing_between_outer_planes_A": 1.721}, "cells": [{"contact_thickness": "5 planes", "contact_strains": [-0.0029, -0.0132], "area_A2": 85.45, "weight": 0.5, "values": {"electron_barrier_eV": 0.39, "hole_barrier_eV": 0.746, "work_function_of_slab_underside_eV": 3.654, "vacuum_level_change_on_adding_sheet_eV": 1.26, "rigid_work_of_separation_J_per_m2": 2.241, "spacing_between_outer_planes_A": 1.731}, "largest_force_eV_per_A": 0.036, "structure_from_learned_potential": {"cell_A": [[-0.0, 6.503, 0.0], [-13.141, -3.251, 0.0], [0.0, 0.0, 25.766]], "symbols": ["Hf", "Se", "Se", "Hf", "Se", "Se", "Hf", "Se", "Se", "Hf", "Se", "Se", "Hf", "Se", "Se", "Hf", "Se", "Se", "Hf", "Se", "Se", "Nb", "Nb", "Nb", "Nb", "Nb", "Nb", "Nb", "Nb", "Nb", "Nb", "Nb", "Nb", "Nb", "Nb", "Nb", "Nb", "Nb", "Nb", "Nb", "Nb", "Nb", "Nb", "Nb", "Nb", "Nb", "Nb", "Nb", "Nb", "Nb", "Nb", "Nb", "Nb", "Nb", "Nb", "Nb", "Nb", "Nb", "Nb", "Nb", "Nb"], "positions_A": [[-16.427, 3.949, 17.078], [-16.415, 5.995, 18.766], [-14.703, 4.884, 15.07], [-12.894, 3.898, 16.997], [-12.459, 6.088, 18.317], [-11.213, 4.826, 14.932], [-14.629, 6.891, 17.073], [-14.556, 9.21, 18.582], [-12.968, 8.203, 15.487], [-9.007, 3.897, 16.414], [-8.962, 6.021, 18.06], [-6.726, 4.946, 15.485], [-10.695, 7.14, 16.418], [-10.733, 9.272, 18.06], [-8.49, 8.074, 14.93], [-5.061, 3.62, 17.06], [-5.14, 5.947, 18.58], [-3.275, 4.944, 15.598], [-6.796, 7.142, 16.996], [-7.237, 9.338, 18.303], [-4.994, 8.129, 15.052], [0.008, 0.072, 13.473], [-3.272, 0.082, 13.54], [-6.566, 0.064, 13.466], [-9.827, -0.075, 13.403], [0.044, 3.28, 13.532], [-3.275, 3.296, 13.584], [-6.602, 3.278, 13.528], [-9.879, 3.176, 13.404], [-1.636, 4.884, 11.896], [-4.927, 4.884, 11.895], [-8.217, -1.648, 11.844], [-11.514, -1.63, 11.824], [-1.648, 1.652, 11.873], [-4.911, 1.651, 11.875], [-8.191, 1.622, 11.827], [-11.49, 1.604, 11.846], [-3.285, 3.252, 10.19], [-6.57, 3.252, 10.19], [-9.856, 3.252, 10.19], [0.0, 0.0, 10.19], [-3.285, 0.0, 10.19], [-6.57, 0.0, 10.19], [-9.856, 0.0, 10.19], [0.0, 3.252, 10.19], [-4.928, 1.626, 8.488], [-8.213, 1.626, 8.488], [-11.498, 1.626, 8.488], [-1.643, 4.877, 8.488], [-4.928, 4.877, 8.488], [-8.213, -1.626, 8.488], [-11.498, -1.626, 8.488], [-1.643, 1.626, 8.488], [-6.57, 0.0, 7.0], [-9.856, 0.0, 7.0], [0.0, 3.252, 7.0], [-3.285, 3.252, 7.0], [-6.57, 3.252, 7.0], [-9.856, 3.252, 7.0], [0.0, 0.0, 7.0], [-3.285, 0.0, 7.0]]}, "structure_after_dft": {"cell_A": [[-0.0, 6.503, 0.0], [-13.141, -3.251, 0.0], [0.0, 0.0, 25.766]], "symbols": ["Hf", "Se", "Se", "Hf", "Se", "Se", "Hf", "Se", "Se", "Hf", "Se", "Se", "Hf", "Se", "Se", "Hf", "Se", "Se", "Hf", "Se", "Se", "Nb", "Nb", "Nb", "Nb", "Nb", "Nb", "Nb", "Nb", "Nb", "Nb", "Nb", "Nb", "Nb", "Nb", "Nb", "Nb", "Nb", "Nb", "Nb", "Nb", "Nb", "Nb", "Nb", "Nb", "Nb", "Nb", "Nb", "Nb", "Nb", "Nb", "Nb", "Nb", "Nb", "Nb", "Nb", "Nb", "Nb", "Nb", "Nb", "Nb"], "positions_A": [[-16.42, 3.962, 17.097], [-16.428, 6.07, 18.69], [-14.724, 4.894, 15.071], [-12.813, 3.935, 16.932], [-12.45, 6.142, 18.228], [-11.205, 4.875, 14.863], [-14.619, 6.91, 16.974], [-14.532, 9.274, 18.515], [-12.97, 8.246, 15.443], [-9.018, 3.937, 16.329], [-8.997, 6.058, 18.016], [-6.743, 4.997, 15.442], [-10.695, 7.19, 16.328], [-10.718, 9.311, 18.012], [-8.507, 8.125, 14.869], [-5.094, 3.672, 16.981], [-5.179, 6.027, 18.519], [-3.286, 4.999, 15.587], [-6.906, 7.182, 16.938], [-7.26, 9.392, 18.231], [-4.99, 8.148, 15.084], [-0.057, 0.077, 13.419], [-3.291, 0.092, 13.509], [-6.514, 0.084, 13.42], [-9.832, -0.019, 13.325], [-0.024, 3.297, 13.54], [-3.287, 3.33, 13.629], [-6.547, 3.297, 13.541], [-9.875, 3.231, 13.326], [-1.648, 4.896, 11.89], [-4.924, 4.896, 11.89], [-8.214, -1.637, 11.856], [-11.531, -1.618, 11.832], [-1.656, 1.666, 11.901], [-4.916, 1.667, 11.899], [-8.18, 1.634, 11.83], [-11.498, 1.614, 11.854], [-3.285, 3.252, 10.204], [-6.57, 3.252, 10.204], [-9.856, 3.252, 10.204], [0.0, 0.0, 10.204], [-3.285, 0.0, 10.204], [-6.57, 0.0, 10.204], [-9.856, 0.0, 10.204], [0.0, 3.252, 10.204], [-4.928, 1.626, 8.527], [-8.213, 1.626, 8.527], [-11.498, 1.626, 8.527], [-1.643, 4.877, 8.527], [-4.928, 4.877, 8.527], [-8.213, -1.626, 8.527], [-11.498, -1.626, 8.527], [-1.643, 1.626, 8.527], [-6.57, 0.0, 7.067], [-9.856, 0.0, 7.067], [0.0, 3.252, 7.067], [-3.285, 3.252, 7.067], [-6.57, 3.252, 7.067], [-9.856, 3.252, 7.067], [0.0, 0.0, 7.067], [-3.285, 0.0, 7.067]]}}, {"contact_thickness": "6 planes", "contact_strains": [-0.0029, -0.0132], "area_A2": 85.45, "weight": 0.5, "values": {"electron_barrier_eV": 0.371, "hole_barrier_eV": 0.765, "work_function_of_slab_underside_eV": 3.681, "vacuum_level_change_on_adding_sheet_eV": 1.205, "rigid_work_of_separation_J_per_m2": 2.394, "spacing_between_outer_planes_A": 1.711}, "largest_force_eV_per_A": 0.032, "structure_from_learned_potential": {"cell_A": [[-0.0, 6.503, 0.0], [-13.141, -3.251, 0.0], [0.0, 0.0, 27.447]], "symbols": ["Hf", "Se", "Se", "Hf", "Se", "Se", "Hf", "Se", "Se", "Hf", "Se", "Se", "Hf", "Se", "Se", "Hf", "Se", "Se", "Hf", "Se", "Se", "Nb", "Nb", "Nb", "Nb", "Nb", "Nb", "Nb", "Nb", "Nb", "Nb", "Nb", "Nb", "Nb", "Nb", "Nb", "Nb", "Nb", "Nb", "Nb", "Nb", "Nb", "Nb", "Nb", "Nb", "Nb", "Nb", "Nb", "Nb", "Nb", "Nb", "Nb", "Nb", "Nb", "Nb", "Nb", "Nb", "Nb", "Nb", "Nb", "Nb", "Nb", "Nb", "Nb", "Nb", "Nb", "Nb", "Nb", "Nb"], "positions_A": [[-11.344, 6.89, 18.76], [-11.271, 9.201, 20.278], [-9.681, 8.196, 17.168], [-7.406, 7.138, 18.107], [-7.448, 9.266, 19.756], [-5.208, 8.071, 16.617], [-9.607, 10.387, 18.688], [-9.177, 12.584, 20.003], [-7.928, 11.325, 16.631], [-3.523, 7.134, 18.681], [-3.953, 9.33, 19.993], [-1.71, 8.125, 16.759], [-5.724, 10.393, 18.104], [-5.68, 12.517, 19.755], [-3.448, 11.446, 17.165], [-0.002, 7.182, 18.776], [0.005, 9.24, 20.447], [1.721, 8.128, 16.774], [-1.784, 10.131, 18.749], [-1.864, 12.447, 20.274], [0.008, 11.442, 17.28], [0.011, 0.091, 15.232], [-3.277, 0.072, 15.156], [-6.545, -0.084, 15.096], [-9.814, 0.013, 15.221], [0.008, 3.28, 15.275], [-3.32, 3.264, 15.222], [-6.601, 3.173, 15.098], [-9.852, 3.331, 15.162], [-1.642, 4.882, 13.565], [-4.933, 4.852, 13.511], [-8.231, -1.632, 13.484], [-11.506, -1.601, 13.529], [-1.625, 1.651, 13.534], [-4.907, 1.62, 13.495], [-8.207, 1.601, 13.513], [-11.494, 1.63, 13.565], [-3.285, 3.252, 11.902], [-6.57, 3.252, 11.902], [-9.856, 3.252, 11.902], [0.0, 0.0, 11.902], [-3.285, 0.0, 11.902], [-6.57, 0.0, 11.902], [-9.856, 0.0, 11.902], [0.0, 3.252, 11.902], [-4.928, 1.626, 10.16], [-8.213, 1.626, 10.16], [-11.498, 1.626, 10.16], [-1.643, 4.877, 10.16], [-4.928, 4.877, 10.16], [-8.213, -1.626, 10.16], [-11.498, -1.626, 10.16], [-1.643, 1.626, 10.16], [-6.57, 0.0, 8.495], [-9.856, 0.0, 8.495], [0.0, 3.252, 8.495], [-3.285, 3.252, 8.495], [-6.57, 3.252, 8.495], [-9.856, 3.252, 8.495], [0.0, 0.0, 8.495], [-3.285, 0.0, 8.495], [-8.213, -1.626, 7.0], [-11.498, -1.626, 7.0], [-1.643, 1.626, 7.0], [-4.928, 1.626, 7.0], [-8.213, 1.626, 7.0], [-11.498, 1.626, 7.0], [-1.643, 4.877, 7.0], [-4.928, 4.877, 7.0]]}, "structure_after_dft": {"cell_A": [[-0.0, 6.503, 0.0], [-13.141, -3.251, 0.0], [0.0, 0.0, 27.447]], "symbols": ["Hf", "Se", "Se", "Hf", "Se", "Se", "Hf", "Se", "Se", "Hf", "Se", "Se", "Hf", "Se", "Se", "Hf", "Se", "Se", "Hf", "Se", "Se", "Nb", "Nb", "Nb", "Nb", "Nb", "Nb", "Nb", "Nb", "Nb", "Nb", "Nb", "Nb", "Nb", "Nb", "Nb", "Nb", "Nb", "Nb", "Nb", "Nb", "Nb", "Nb", "Nb", "Nb", "Nb", "Nb", "Nb", "Nb", "Nb", "Nb", "Nb", "Nb", "Nb", "Nb", "Nb", "Nb", "Nb", "Nb", "Nb", "Nb", "Nb", "Nb", "Nb", "Nb", "Nb", "Nb", "Nb", "Nb"], "positions_A": [[-11.353, 6.85, 18.651], [-11.244, 9.215, 20.198], [-9.698, 8.191, 17.126], [-7.413, 7.145, 18.007], [-7.419, 9.254, 19.702], [-5.204, 8.064, 16.553], [-9.508, 10.368, 18.626], [-9.18, 12.588, 19.903], [-7.935, 11.317, 16.555], [-3.635, 7.118, 18.626], [-3.961, 9.336, 19.908], [-1.693, 8.094, 16.75], [-5.721, 10.389, 18.01], [-5.724, 12.504, 19.701], [-3.443, 11.445, 17.126], [-0.003, 7.149, 18.796], [-0.002, 9.261, 20.39], [1.692, 8.095, 16.753], [-1.791, 10.101, 18.648], [-1.898, 12.466, 20.198], [-0.0, 11.452, 17.257], [0.002, 0.059, 15.192], [-3.246, 0.042, 15.119], [-6.548, -0.083, 15.054], [-9.852, -0.022, 15.231], [0.0, 3.266, 15.292], [-3.289, 3.229, 15.234], [-6.591, 3.169, 15.059], [-9.896, 3.295, 15.122], [-1.639, 4.877, 13.536], [-4.93, 4.843, 13.503], [-8.24, -1.646, 13.486], [-11.508, -1.606, 13.549], [-1.632, 1.644, 13.549], [-4.901, 1.607, 13.486], [-8.21, 1.593, 13.504], [-11.501, 1.627, 13.536], [-3.285, 3.252, 11.927], [-6.57, 3.252, 11.927], [-9.856, 3.252, 11.927], [0.0, 0.0, 11.927], [-3.285, 0.0, 11.927], [-6.57, 0.0, 11.927], [-9.856, 0.0, 11.927], [0.0, 3.252, 11.927], [-4.928, 1.626, 10.188], [-8.213, 1.626, 10.188], [-11.498, 1.626, 10.188], [-1.643, 4.877, 10.188], [-4.928, 4.877, 10.188], [-8.213, -1.626, 10.188], [-11.498, -1.626, 10.188], [-1.643, 1.626, 10.188], [-6.57, 0.0, 8.541], [-9.856, 0.0, 8.541], [0.0, 3.252, 8.541], [-3.285, 3.252, 8.541], [-6.57, 3.252, 8.541], [-9.856, 3.252, 8.541], [0.0, 0.0, 8.541], [-3.285, 0.0, 8.541], [-8.213, -1.626, 7.073], [-11.498, -1.626, 7.073], [-1.643, 1.626, 7.073], [-4.928, 1.626, 7.073], [-8.213, 1.626, 7.073], [-11.498, 1.626, 7.073], [-1.643, 4.877, 7.073], [-4.928, 4.877, 7.073]]}}], "notes_on_the_results": {"notes": ["in the first cell, the atoms of the sheet's lowest plane lie from 1.40 to 2.12 Å over the contact's top plane, and the barriers are means over places that differ by up to 0.24 eV", "in the second cell, the atoms of the sheet's lowest plane lie from 1.39 to 2.09 Å over the contact's top plane, and the barriers are means over places that differ by up to 0.24 eV", "the sheet is bound by over 2 J/m², so mixed states probably fill its gap, and the barriers only say where the free sheet's edges would lie"]}, "run_times": ["starting structure from the learned potential PET-MAD, 2 runs (61 to 69 atoms): 62 to 82 s each on 16 vCPUs (AMD EPYC).", "r²SCAN+rVV10 relaxation in our DFT code, 2 runs (61 to 69 atoms): 585 to 1,193 s each on 16 vCPUs (AMD EPYC).", "r²SCAN+rVV10 single point in our DFT code (61 atoms): 142 s on 16 vCPUs (AMD EPYC).", "r²SCAN+rVV10 single points on the whole and its two parts in our DFT code, 2 runs (61 to 69 atoms): 165 to 558 s each on 16 vCPUs (AMD EPYC).", "r²SCAN+rVV10 single point in our DFT code (69 atoms): 140 s on 60 vCPUs (Intel Xeon)."]}